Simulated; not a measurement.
{"formula": "Ba4AgInO", "space_group": "Cmcm", "property": "orbital make-up of the electronic states", "method": {"name": "r²SCAN, with Löwdin's projections of the states", "program": "our DFT code", "known_error": "In our tests on 61 crystals, our DFT code and VASP agreed within 0.05 eV on a centre and 1 point on a share nine times in ten, but another choice of orbitals often changes a share by 10 to 60% of itself, and typically moves a centre by 0.1 eV, or by 0.3 for an early metal's d and 0.7 for a metal's p."}, "notes": ["Our DFT code projects the states on free atoms' orbitals, made orthogonal by Löwdin's method, and our own script averages over energy, so counts and shares are approximate."], "caution": "The crystal's structure or ground state is in some doubt; see the notes after the results.", "values": {"filled_shells": null, "shares_at_the_fermi_level_percent": null}, "structure": {"cell": {"a": 7.427, "b": 18.442, "c": 7.616}, "sites": [["Ba", "4c", 0, 0.065, 0.25], ["Ba", "4c", 0, 0.4154, 0.25], ["Ba", "8d", 0.25, 0.25, 0], ["Ag", "4c", 0, 0.8794, 0.25], ["In", "4c", 0, 0.6135, 0.25], ["O", "4c", 0, 0.2732, 0.25]], "relaxed_in": "r²SCAN", "starting_structure": "a calculated one from the Alexandria database"}, "ground_state": {"method": "r²SCAN", "program": "our DFT code", "energy_above_hull_meV_per_atom": 98, "magnetic_order": "ferromagnetic", "kind_of_order_is_decided_in_this_method": false}, "notes_on_the_results": {"notes": ["A run for this analysis departs from the ground state's: a moment differs by 0.23 μB. So one of the two isn't converged, or they are in different states. For that reason its figures, which follow, don't count as the crystal's values. Filled states per atom, of the shells that this analysis covers, with their centre, and in brackets their mean energies around the 10% and the 90% mark: Ba 5p, 5.9 electrons at −14.27 eV (−14.85 to −13.62); Ag 4d, 9.9 electrons at −5.01 eV (−5.09 to −4.93); In 5s, 1.7 electrons at −4.99 eV (−5.30 to −4.09); In 5p, 3.1 electrons at −0.69 eV (−1.24 to −0.16); O 2p, 5.3 electrons at −3.53 eV (−4.07 to −2.89). Energies are from the Fermi level, and states are counted down to −12 eV, or −17 for Ba 5p and In 5s. A shell may have gaps between its marks, and a little weight in a distant band can pull either one far out.", "A run for this analysis departs from the ground state's: a moment differs by 0.23 μB. So one of the two isn't converged, or they are in different states. For that reason its figures, which follow, don't count as the crystal's values. States at the Fermi level, per eV and per atom of each element: Ba 5d 0.814, Ag 4d 0.015, In 5s 0.023, In 5p 1.359 and O 2p 0.022. So the states there are 59% Ba 5d, 25% In 5p and 15% in other orbitals. The d shell of Ba is wide enough to take in part of its neighbours' states, so its share can be too high. All the states, of both spins, per eV and atom: 0.790 at the Fermi level. Below it they average 0.680 over 0.3 eV and 0.570 over 1.5 eV, and above it 1.027 and 0.839. Within 1.5 eV of the Fermi level, and averaged over about 0.1 eV, that density is highest (1.22) at +1.45 eV. It is lowest (0.13) at the lower end of that range.", "The remaining notes are on the crystal's structure and ground state.", "The magnetic order is undecided, since no order with opposed spins was tried. DFT often gives a metal weak moments that the real one lacks, so this one's may not be real."]}, "run_times": {"this_property": ["Our DFT code, r²SCAN single point with density of states, 8 runs (14 atoms, 900-point k-mesh for the density of states, spin-polarised): from 5.4 min (5×5×5 k-mesh) to 12 min (448 k-points) on 16 vCPUs (Intel Xeon), summing to 66 min.", "Of these, the runs added for the analysis of the shells (methods run: r²SCAN) used 9.4 vCPU-hours.", "Of these, the runs added for the analysis of the Fermi level (methods run: r²SCAN) used 8.2 vCPU-hours.", "A calculation may also rest on runs that weren't added for it."]}}